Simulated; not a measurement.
{"formula": "Rb2RhF6", "space_group": "P-3m1", "property": "relaxed structure and formation energy", "method": {"name": "r²SCAN", "program": "dft", "known_error": "On oxides and halides in our tests, it missed measured formation enthalpies by 0.07 eV per atom and volumes by 1% on average. Its competing phases and elements may have used one too. Put on one zero, their energies agreed within 0.13 meV per atom in nine of ten, but about one magnetic run in fifty ended in another state."}, "notes": ["A learned potential took the relaxation's first steps, and DFT finished it. No distortion of lower symmetry was looked for, except any that an order of spins or orbitals brings, so the crystal may be unstable against one.", "The hull is built from a list of measured and predicted phases of these elements, in the same method. Most of those were relaxed by a learned potential and then loosely by DFT, which in a few left the potential's cell as it was.", "In our tests the cohesive energies of 22 transition metals missed by 0.4 eV per atom on average, and a compound carries its elements' errors in proportion.", "The formation energy is relative to bcc Rb, fcc Rh and F₂ molecules.", "Its gap is called direct or indirect in the zone of the magnetic cell, which is twice as large as the crystal's primitive cell and folds its bands.", "The calculation leaves out spin–orbit coupling, which is strong on Rh, and can change or remove the moments, and with them the order and any gap.", "r²SCAN can choose the wrong magnetic order, or give one to a crystal that really has none."], "caution": "Some of these results are doubtful; see the notes after them.", "structure": {"cell": {"a": 5.913, "c": 4.778}, "sites": [["Rb", "2d", "1/3", "2/3", 0.2899], ["Rh", "1a", 0, 0, 0], ["F", "6i", 0.1562, 0.8438, 0.7771]], "relaxed_in": "r²SCAN", "before_relaxation": {"source": "a calculated one from the Materials Project", "space_group": "P-3m1", "cell": {"a": 5.907, "c": 4.767}, "sites": [["Rb", "2d", "1/3", "2/3", 0.2917], ["Rh", "1a", 0, 0, 0], ["F", "6i", 0.1568, 0.8432, 0.7762]]}}, "values": {"formation_energy_eV_per_atom": -2.464, "energy_above_hull_meV_per_atom": 0, "cohesive_energy_eV_per_atom": 3.82, "band_gap_eV": 0.48, "gap_is_direct": false, "least_direct_gap_eV": 0.56, "density_g_per_cm3": 4.45, "volume_Å3_per_atom": 16.07, "magnetic_order": "antiferromagnetic", "kind_of_order_is_decided_in_this_method": true, "net_moment_μB_per_formula_unit": 0.0, "dimensions_of_bonding": 3, "is_polar": false, "nearest_neighbours_Å": {"Rh–F": 1.92, "Rb–F": 2.95}, "neighbours": {"Rb": "12 F (3 at 2.95, 6 at 2.98 and 3 at 3.05 Å) [RbF₁₂ anticuboctahedron]", "Rh": "6 F at 1.92 Å [RhF₆ octahedron]", "F": "1 Rh at 1.92 Å and 4 Rb (1 at 2.95, 2 at 2.98 and 1 at 3.05 Å)"}, "shortest_distances_of_other_pairs_Å": {"Rb–Rh": 3.68, "Rb–Rb": 3.96}, "lowest_mixture_of_other_formulas": [{"formula": "Rb3RhF6", "space_group": "P2_1/c", "share_of_atoms": 0.556, "formation_energy_eV_per_atom": -2.605, "structure_is_from": "Alexandria"}, {"formula": "RbRhF6", "space_group": "R-3", "share_of_atoms": 0.444, "formation_energy_eV_per_atom": -2.074, "structure_is_by_analogy": true}], "energy_above_that_mixture_meV_per_atom": -95}, "notes_on_the_results": {"notes": ["In a separate calculation of its elastic constants at 0 K, a strain lowered the structure's energy, so it came out mechanically unstable. These values are for it undistorted.", "Learned potentials relaxed some other structures of this formula and put them higher, and DFT didn't calculate them, so one may still be lower. The nearest are in space groups Fm-3m and P4_2/mnm, and are estimated to lie about 15 and 70 meV per atom higher.", "The relaxed crystal is itself among the listed phases, one from the Materials Project, and the Materials Project or the COD lists a sample in its space group.", "Without a U, the gap in r²SCAN of a compound with moments on an open d shell can be several times too narrow."]}, "run_times": {"relaxation_and_ground_state": ["r²SCAN single point, 6 runs: from 5 s (9 atoms, 150 k-points, light settings) to 14 s (9 atoms, 384 k-points, spin-polarised) on 4 vCPUs (AMD EPYC), summing to 55 s.", "r²SCAN single point, 3 runs (18 atoms, spin-polarised): from 7 s (72 k-points, light settings) to 9 s (192 k-points) on 16 vCPUs (AMD EPYC), summing to 25 s.", "r²SCAN relaxation (9 atoms, 150 k-points, spin-polarised, 5 steps): 8 s on 16 vCPUs (AMD EPYC).", "r²SCAN single point with band energies, 2 runs (18 atoms, 192 k-points, spin-polarised): 10 s (bands at 34 k-points) and 14 s (bands at 68 k-points) on 16 vCPUs (AMD EPYC).", "Together these used 19 vCPU-minutes."]}}